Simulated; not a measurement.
{"formula": "GaAlO3", "space_group": "C2/m", "property": "point defect", "of": {"defect": "O vacancy", "site": ["O", "4i", 0.4988, 0, 0.2409]}, "method": {"name": "r²SCAN supercell at one k-point, searched from several starting structures in PBEsol, corrected for its size, and set against HSE06's band edges, with the energies of the states that are stable or nearly so from a larger supercell of 190 atoms", "program": "VASP 6.6.1, with our DFT code for the band edges and the permittivity, and pydefect 0.10.1 for the correction", "known_error": "Seven anion vacancies' levels were 0.6 eV from measured ones on average; formation energies were 0.5 eV off for Schottky and Frenkel pairs, nearly all in halides, and a like calculation of neutral oxygen vacancies was 0.8 eV off; those tests had no larger supercell."}, "notes": ["An element's sites are numbered in the order in which the structure lists them. HSE06 often makes so wide a gap too narrow, by a few tenths of an eV or, in the widest, by over 2 eV, so levels may lie further from one edge or both than is given, and one just inside the true gap may be missed. The edges' error also passes into the formation energies of charged states, and of those with a shallow or localised carrier.", "The remaining notes are on the crystal's structure and ground state.", "The gap in r²SCAN is typically 20 to 30% too narrow, by our tests."], "caution": "Some of these results are doubtful; see the notes after them.", "structure": {"cell": {"a": 12.003, "b": 2.954, "c": 5.724, "beta": 104.26}, "sites": [["Ga", "4i", 0.0915, 0, 0.2969], ["Al", "4i", 0.3399, 0, 0.1816], ["O", "4i", 0.1651, 0, 0.6174], ["O", "4i", 0.1751, 0, 0.0611], ["O", "4i", 0.4988, 0, 0.2409]], "relaxed_in": "r²SCAN", "starting_structure": "an ordered model of a disordered alloy, made by putting other elements into a structure from the Materials Project or the Crystallography Open Database and relaxing it with the learned potential PET-OMat"}, "values": {"host_band_gap_eV": 5.14, "stable_charges": [2, 0], "further_charges_may_be_stable": true, "transition_levels": [{"charges": "+2/0", "above_valence_band_eV": 1.89, "below_conduction_band_eV": 3.25}], "formation_energy_with_fermi_level_at_valence_band_top_eV": {"+2": -2.78, "+1": -0.77, "0": 0.99}, "formation_energy_with_fermi_level_in_mid_gap_eV": 0.99, "growth_for_these_energies": {"favours_the_defect": "most", "chemical_potentials_from_elements_at_0_K_eV": {"O": -3.36}, "in_equilibrium_with": ["solid Ga₂O₃ from the Materials Project", "solid GaO from our own calculations"]}, "opposite_growth": {"chemical_potentials_from_elements_at_0_K_eV": {"O": -1.1}, "in_equilibrium_with": ["O₂ gas at 1000 K and 1 bar"], "adds_to_formation_energy_eV": 2.26}, "capture_of_a_carrier": {"charge_before": 2, "captures": "electron", "zero_phonon_line_eV": 3.12, "relaxation_energy_eV": 2.77, "mean_phonon_energy_meV": 20, "huang_rhys_factor": 141.2, "classical_barrier_to_nonradiative_capture_eV": 0.01, "emission_peak_if_radiative_eV": null, "emission_width_at_300_K_eV": null}}, "ground_state": {"method": "r²SCAN", "program": "our DFT code", "energy_above_hull_meV_per_atom": 2, "magnetic_order": "none"}, "notes_on_the_results": {"notes": ["Charges from +2 to 0 were calculated, in a supercell of 100 atoms whose images lie 10.3 Å apart. There, at one mean-value k-point, away from Γ, VASP relaxed 23 defect structures with PBEsol, and then, with r²SCAN, the best at each charge that the defect held. A relaxation stops, often at its first step in the second functional, once it is predicted to gain under 4 meV more in the first or 8 meV in the second, and that gain is counted. One that runs out of steps may have up to 50 meV left. The size correction (after Kumagai and Oba) uses a static permittivity of 8.4 to 11.1 by axis. Each of three sites of O had its own search through the charges. The numbers here are for the site O3, on which the defect costs least in r²SCAN, to within 0.1 eV, in mid-gap.", "Aligned by the mean electrostatic potential, HSE06's valence-band top lies 0.88 eV below r²SCAN's, and its conduction-band bottom 0.28 eV above r²SCAN's, whose gap is 3.97 eV with the supercell's settings. Unless it is said below, a deep level stays put while those edges move, so its depth changes by that edge's shift.", "With r²SCAN, VASP also relaxed the states that are stable or nearly so in a larger supercell, of 190 atoms whose images lie 13.1 Å apart, and corrected them likewise. That changed their energies by 0.00 eV at +2, −0.06 eV at +1 and −0.01 eV at 0. The results include those changes, while the structures, the relaxation that follows a capture and any other state's energy are the first cell's. Counting from the valence-band top, the first cell alone gave (+2/0) at 1.89 eV.", "The level (+2/0) takes more than one electron at once (negative U), and there the charge +1 lies 0.13 eV higher.", "At a charge of +2, its 2 nearest Ga (at first 1.83 Å away) move about 0.7 Å outwards, and its nearest Al (at first 1.85 Å away) moves about 0.2 Å outwards. At a charge of 0, its 2 nearest Ga (at first 1.83 Å away) move about 0.25 Å inwards, and its nearest Al (at first 1.85 Å away) moves about 0.2 Å outwards.", "These energies put the crystal 2 meV per atom above its competing phases of other formulas, which is within the functional's error, so it is taken as level with them, which narrows the chemical potentials' range or fixes them.", "At a charge of +2 the defect can capture an electron from the conduction-band bottom, which frees 3.12 eV. The atoms then move, by 9.2 amu^½ Å in mass-weighted distance, and give 2.77 eV to phonons, so the emission peaks at 0.36 eV. Of that relaxation, 0.27 eV is the correction for the cell's size, mostly for the ions' polarisation beyond it. The motion and its forces are only those within the cell. By the forces that set off that motion, the phonons' mean energy is 20 meV, and so the Huang–Rhys factor is 141. That makes the band 0.55 eV wide at half its height in the cold, and 0.91 eV at 300 K. The two states' parabolas cross 0.01 eV up, which is the classical barrier to capture without light. Any error in HSE06's gap passes into these energies. This capture is at the level (+2/+1), 2.02 eV above the valence-band top and 3.12 eV below the conduction-band bottom. That isn't among the levels above, since the state at a charge of +1 misses being stable by 0.13 eV where it comes nearest. In that state, with one unpaired electron and 47% of the atoms' spin on two Ga, its 2 nearest Ga (at first 1.83 Å away) move by under 0.05 Å on average, and its nearest Al (at first 1.85 Å away) moves about 0.25 Å outwards. Stiff modes rule the phonons' mean energy, so the Huang–Rhys factor is a lower bound. By these energies so much of what the capture frees goes to phonons that it would hardly give light, so its peak and width are only for information. In our tests in GaN, this method's emission peaks were 0.15 to 0.9 eV too low.", "No run was made at a negative charge, since the search stops where PBEsol shows no level of the defect's own for more electrons, so such a state isn't ruled out.", "The levels on the other sites are only for information, and are from r²SCAN's energies in the first supercell, counted from HSE06's valence-band top. On O1 it costs 0.63 eV more in mid-gap, and has (+2/0) at 2.81 eV. On O2 it costs 0.82 eV more in mid-gap, and has (+2/0) at 2.89 eV. Another site is within 0.1 eV of the cheapest somewhere in the gap, and its donor and deepest levels may differ from the reported site's by over 0.25 eV, so the real crystal may have both sites' levels.", "A separate search, for the crystal's doping limits, found this defect lower in the first supercell, with a formation energy at the valence-band top of −3.51 eV at a charge of +2, though perhaps on another site. So a stable charge or a level may be missing or wrong here.", "O₂ is taken as no richer than at 1000 K and 1 bar, and all else is at 0 K. With the Fermi level less than 1.39 eV above the valence-band top its energy is below zero, so it would form until it had pushed the Fermi level back."]}, "run_times": {"this_property": ["Our DFT code, r²SCAN single point (10 atoms, 96 k-points): 6 s on 4 vCPUs (AMD EPYC).", "Our DFT code, HSE06 single point with band energies (10 atoms, 80 k-points, bands at 3 k-points): 32 s on 16 vCPUs (AMD EPYC).", "Our DFT code, r²SCAN single point with band energies (10 atoms, 200 k-points, bands at 4 k-points): 9 s on 4 vCPUs (AMD EPYC).", "Our DFT code, r²SCAN DFPT Γ-point phonons, permittivity and Born charges with their ground state (10 atoms, 96 k-points, further k-points of its own for the field's response): 14 s on 16 vCPUs (AMD EPYC).", "pydefect, finite-size charge corrections, 22 runs: 2 to 3 s each on 4 vCPUs (AMD EPYC), summing to 48 s.", "Its runs, timed or not, include those on the perfect crystal, and any on an element, but not those behind its hull of competing phases."]}}